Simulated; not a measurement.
{"formula": "Bi2GeTe4", "space_group": "R-3m", "property": "Seebeck coefficient against doping and temperature", "of": {"carriers": "electrons"}, "method": {"name": "Boltzmann equation at a constant relaxation time, on HSE06's bands with spin–orbit coupling, as our own script fitted them to its levels and r²SCAN's", "program": "The DFT code and BoltzTraP2 26.3.1", "known_error": "In our tests on five undoped semimetals at 300 K, it had the wrong sign in two, and missed the measured coefficients by 8 to 79 μV/K, while it gave another, Fe₂VAl, a false gap of about 1 eV. In our tests on 16 doped crystals with gaps under 1 eV in r²SCAN, it missed 66 measured coefficients by 20 μV/K in the median, and nine in ten by under 70."}, "notes": ["BoltzTraP2 interpolated the bands from 303 k-points that symmetry leaves distinct, and misses further points near the edges by about 3 meV.", "Each mass is that of one parabolic band with as many electrons and the same conductivity or Seebeck coefficient. Those are of the electrons alone, and count the undoped crystal's own among them.", "The values without an axis are for grains of all orientations side by side.", "While one sign of carrier conducts, the coefficient depends on how the relaxation time changes with energy, and not on its length. The second set of values has scattering in proportion to the density of states, which in doped crystals missed measurements by more, nearly always falling short, and sometimes had the wrong sign.", "Doping only moves the Fermi level in the static crystal's bands, which is crude at 10²¹ per cm³. Phonon drag and polarons are left out, and whether the crystal can be so doped or so heated isn't calculated.", "The remaining notes are on the crystal's structure and ground state.", "Without spin–orbit coupling, the gap in r²SCAN+rVV10 of a compound of Pb, Bi or Po can be far wider than the real one, as it is in PbTe and Bi₂Te₃.", "With spin–orbit coupling a gap in r²SCAN+rVV10 is usually too narrow, so it needn't be nearer the real one than the gap without."], "caution": "Some of these results are doubtful; see the notes after them.", "values": {"net_doping_per_cm3": [1e+18, 1e+19, 1e+20, 1e+21], "seebeck_coefficient_microvolt_per_K": {"300 K": [-187, -117, -46, null], "600 K": [20, -115, -100, null], "900 K": [53, 4, -131, null]}, "seebeck_coefficient_with_scattering_by_density_of_states_microvolt_per_K": {"300 K": [-115, -6, -11, null], "600 K": [-60, -54, -18, null], "900 K": [-42, -43, -33, null]}, "seebeck_coefficient_by_axis_microvolt_per_K": {"a": {"300 K": [-186, -116, -47, null], "600 K": [0, -123, -99, null], "900 K": [23, -22, -130, null]}, "c": {"300 K": [-195, -131, -25, null], "600 K": [283, 46, -116, null], "900 K": [302, 260, -143, null]}}, "conductivity_over_relaxation_time_1e18_per_ohm_m_s": {"300 K": [0.31, 1.7, 7.2, null], "600 K": [1.2, 1.5, 6.9, null], "900 K": [3.2, 3.2, 6.8, null]}, "conductivity_over_relaxation_time_by_axis_1e18_per_ohm_m_s": {"a": {"300 K": [0.45, 2.4, 10, null], "600 K": [1.6, 2.2, 9.9, null], "900 K": [4.3, 4.4, 9.7, null]}, "c": {"300 K": [0.03, 0.19, 0.76, null], "600 K": [0.24, 0.22, 0.77, null], "900 K": [1.0, 0.9, 1.0, null]}}, "undoped_seebeck_coefficient_microvolt_per_K": {"300 K": -28, "600 K": 44, "900 K": 59}, "undoped_seebeck_coefficient_with_scattering_by_density_of_states_microvolt_per_K": {"300 K": -102, "600 K": -57, "900 K": -41}, "undoped_seebeck_coefficient_by_axis_microvolt_per_K": {"a": {"300 K": -29, "600 K": 23, "900 K": 28}, "c": {"300 K": 3, "600 K": 307, "900 K": 306}}, "undoped_conductivity_over_relaxation_time_1e18_per_ohm_m_s": {"300 K": 0.17, "600 K": 1.2, "900 K": 3.2}, "undoped_conductivity_over_relaxation_time_by_axis_1e18_per_ohm_m_s": {"a": {"300 K": 0.24, "600 K": 1.6, "900 K": 4.3}, "c": {"300 K": 0.016, "600 K": 0.25, "900 K": 1.0}}, "undoped_carriers_of_each_sign_per_cm3": {"300 K": 3.6e+17, "600 K": 5e+18, "900 K": 2e+19}, "fermi_level_above_the_conduction_band_bottom_eV": {"300 K": [0.01, 0.09, 0.22, null], "600 K": [0.0, 0.04, 0.21, null], "900 K": [0.02, 0.04, 0.18, null]}, "conductivity_mass_in_electron_masses": {"300 K": [0.11, 0.17, 0.39, null], "600 K": [0.23, 0.25, 0.41, null], "900 K": [0.34, 0.35, 0.44, null]}, "seebeck_mass_in_electron_masses": {"300 K": [0.14, 0.2, 0.33, null], "600 K": [0.25, 0.27, 0.39, null], "900 K": [0.36, 0.36, 0.45, null]}, "highest_power_factor_over_relaxation_time_1e10_W_per_m_K2_s": {"300 K": 2.6, "600 K": 10, "900 K": 30}, "doping_at_that_power_factor_per_cm3": {"300 K": 3e+20, "600 K": 6e+20, "900 K": 7e+20}, "seebeck_coefficient_at_that_power_factor_microvolt_per_K": {"300 K": -41, "600 K": -59, "900 K": -98}, "with_a_coefficient_of_at_least_100_microvolt_per_K": {"highest_power_factor_over_relaxation_time_1e10_W_per_m_K2_s": {"300 K": 2.5, "600 K": 6.9, "900 K": 24}, "doping_at_that_power_factor_per_cm3": {"300 K": 2e+19, "600 K": 1e+20, "900 K": 5e+20}, "seebeck_coefficient_at_that_power_factor_microvolt_per_K": {"300 K": -101, "600 K": -100, "900 K": -100}}, "gap_of_these_bands_eV": 0.07}, "structure": {"cell": {"a": 4.335, "c": 41.924}, "sites": [["Bi", "6c", 0, 0, 0.4225], ["Ge", "3a", 0, 0, 0], ["Te", "6c", 0, 0, 0.1308], ["Te", "6c", 0, 0, 0.294]], "relaxed_in": "r²SCAN+rVV10", "starting_structure": "a calculated one from the Materials Project"}, "ground_state": {"method": "r²SCAN+rVV10", "program": "dft", "energy_above_hull_meV_per_atom": 22, "magnetic_order": "none"}, "notes_on_the_results": {"notes": ["The bands are r²SCAN's, corrected by a fit to HSE06's own levels at 38 k-points. Near the edges the fit misses a point that is left out of it by about 7 meV, on average.", "The bands have a gap of 0.07 eV, against a gap of 0.03 eV in r²SCAN with spin–orbit coupling. A narrow gap or an overlap can change much with the method, and these results with it. HSE06 was made self-consistent on a thin k-mesh, which can widen a narrow gap by about 0.05 eV.", "Within 0.3 eV of their bottom, the conduction bands have minima at the zone-boundary point k = (0, 0, 1.5) (one valley). Here k is in the reciprocal axes of the conventional cell. Valleys with a barrier of under 15 meV between them count as one.", "The undoped crystal's own electrons and holes change the coefficient by 10 μV/K or more up to 10¹⁸ per cm³ at 300 K, up to 10¹⁹ at 600 K and up to 10²⁰ at 900 K, and the second set's often at heavier doping and lower temperature too. Those values, of which some even have their sign reversed, hang on the gap, and on giving electrons and holes the same relaxation time.", "The undoped values hang on the gap, and the coefficient above all on the assumption that electrons and holes have the same relaxation time. At 600 and 900 K the two sets disagree even in its sign, so the bands alone don't settle it.", "A null Seebeck coefficient at one doping is where the Fermi level would lie over 0.5 eV beyond the gap, which wasn't calculated.", "The highest power factor is sought among the dopings of 10¹⁷ to 10²¹ per cm³ that give the coefficient the carriers' own sign, and leave the Fermi level within 0.5 eV of the gap. At 600 and 900 K it is still rising at one of those limits. At 300, 600 and 900 K its coefficient is under 100 μV/K in size, so the carriers' own conduction of heat would leave a poor thermoelectric."]}, "run_times": {"this_property": ["r²SCAN single point, 2 runs (7 atoms): 5 s (49 k-points) and 5 s (196 k-points) on 4 vCPUs.", "r²SCAN single point with band energies, 3 runs (7 atoms, 49 k-points): from 6 s (bands at 24 k-points) to 15 s (bands at 58 k-points) on 4 vCPUs (AMD EPYC), summing to 35 s.", "r²SCAN+SOC single point with band energies, 6 runs (7 atoms, 49 k-points): from 21 s (bands at 24 k-points) to 48 s (bands at 74 k-points) on 16 vCPUs (AMD EPYC), summing to 3.7 min.", "r²SCAN+SOC single point with band energies, 2 runs (7 atoms, 49 k-points): 19 s (bands at 4 k-points) and 26 s (bands at 9 k-points) on 4 vCPUs (AMD EPYC).", "Gaussian-process model of a hybrid's correction to the bands, 3 runs: 2 to 3 s each on 4 vCPUs (AMD EPYC), summing to 7 s.", "HSE06+SOC single point with band energies, 2 runs (7 atoms, 16 k-points, light settings): 4.1 min (bands at 15 k-points) and 5.3 min (bands at 19 k-points) on 16 vCPUs (AMD EPYC).", "BoltzTraP2, band interpolation and Boltzmann transport (7 atoms, 7 bands, 303 irreducible k-points): 11 s on 4 vCPUs (AMD EPYC).", "BoltzTraP2, band interpolation and search for valleys (7 atoms, 7 bands, 303 irreducible k-points): 10 s on 4 vCPUs (AMD EPYC).", "Together these used 3.6 vCPU-hours."]}}